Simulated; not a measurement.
{"material": "amorphous HfTiO₄ on InAlAs₂", "family": "amorphous insulators on silicon, germanium and other cubic channels", "design": {"channel": "InAlAs2", "host": "Ti", "guest": "Hf", "share": 0.5, "nitrogen": 0}, "what": "band alignment of amorphous HfTiO₄ and InAlAs₂(001), as the mean of 10 stacks", "method": "A stack is periodic, with two abrupt interfaces on InAlAs₂(001), and has no native oxide, interlayer, hydrogen or fixed charge. Both of the channel's faces end in Al and In. The insulator has just enough extra anions to take the electrons of the faces' cut bonds. The channel is an unstrained, ordered cell of eight atoms, and not a random alloy. The insulator was melted and quenched between the faces by the learned potential PET-MAD, with every mass set to 25 u, under restraints that keep the channel whole, its back bonds free of anions, the anions apart and the film unpolarised. Then r²SCAN relaxed it for up to about eight steps at one k-point, with the channel's inner planes held, and lined up the two sides by the potentials at their atoms. The insulator's edges are medians over 6 cells of the glass alone, which PET-MAD quenched and r²SCAN relaxed. They are from PBE0 with 1/ε∞ of exact exchange, in one snapshot of PET-MAD's zero-point and 300 K vibrations. The channel's edges are HSE06's at r²SCAN's lattice, with the valence edge raised as spin–orbit coupling raises r²SCAN's. The code is our DFT code, but for the channel's lattice and spin–orbit shift and the glass's ε∞, which are VASP's. The optical permittivity is from r²SCAN in VASP.", "check_against_measurements": {"summary": "This method failed its check, against internal photoemission from one group on 12 channels and photoemission from seven groups on silicon. Between channels, a change in the insulator's conduction edge over the channel's valence edge was 0.68 eV off (root mean square), where 0.5 was allowed and predicting no change gives 0.70. A change of insulator was 0.69 eV off for electrons, against 0.64, and 0.87 for holes, against 0.92. Without silica, both were about twice as far off as predicting no change. Against internal photoemission, the conduction edges of insulators other than silica lay 0.5 eV too low on silicon, on average, and 0.5 eV too high on germanium. Barriers for holes were 0.7 eV too high on average, and Al₂O₃'s and HfO₂'s on silicon 0.9 to 2.3 eV too high. Nine of the alloy channels weren't compared, SiGe among them. The channel's gap, which the barrier for electrons subtracts, is unchecked, as are the density, the permittivity and the bonds.", "properties": {}}, "caveats": ["The potential feels no long-range field, and it sets where the ions near the interface end up, and so the interface's dipole. Melting eight pairs again in r²SCAN moved their mean barriers by up to 0.7 eV, and the standard errors leave that out.", "A stack has a gap if r²SCAN gives it over 0.3 eV at its one k-point. The others are averaged in, and the mean is unsound if they are the majority.", "By our own rule, a cell is partly crystallised if its cations' strongest Bragg peak is over half a perfect crystal's. Glassy ones have 0.15 to 0.4 of it, and some lie between.", "The hybrid's gaps of these glasses can miss those of real films by about 2 eV either way. Silica's is 9.9 eV against a measured 8.9 (Afanas'ev and Stesmans, 2000)."], "percent_of_stacks_with_a_gap": 100.0, "channel_gap_ev": 1.361, "values": {"electron_barrier_ev": 0.776, "hole_barrier_ev": 2.992, "insulator_gap_ev": 5.13, "density_g_cm3": 6.182, "optical_permittivity": 4.397}, "standard_errors_of_sampling": {"electron_barrier_ev": 0.07, "hole_barrier_ev": 0.067, "insulator_gap_ev": 0.024, "density_g_cm3": 0.017, "optical_permittivity": 0.025}, "standard_deviation_between_stacks_ev": 0.202, "with_the_glass_edges_from": {"r2scan": {"electron_barrier_ev": -0.014, "hole_barrier_ev": 2.146}, "hse06": {"electron_barrier_ev": 0.504, "hole_barrier_ev": 2.822}, "dielectric_dependent_pbe0_at_rest": {"electron_barrier_ev": 0.792, "hole_barrier_ev": 3.105}}, "partly_crystallised_but_counted_with_the_rest": {"stacks": "0 of 10", "cells_of_the_glass": "0 of 6"}, "definitions": "The barrier for holes is the channel's valence edge less the insulator's, and that for electrons is the insulator's conduction edge less the channel's. By our own rule, the glass's valence edge passes over one filled level for every 20 anions, which in oxides usually puts it 0.2 to 0.7 eV under the highest, and with nitrogen can put it further. Its conduction edge passes over up to as many empty levels that are spread over fewer than ten atoms.", "run_times": ["r²SCAN and HSE06 on the channel's crystal in our DFT code (8 atoms): 322 s on 16 vCPUs (Intel Xeon).", "melt, quench and vibrations of the glass with PET-MAD, 6 runs (102 atoms): 2,140 to 2,190 s each on 4 vCPUs (AMD EPYC).", "r²SCAN relaxation of the glass in our DFT code, 6 runs (102 atoms): 198 to 529 s each on 16 vCPUs (AMD EPYC, Intel Xeon).", "levels of the glass in our DFT code, once with HSE06 and twice with dielectric-dependent PBE0, 6 runs (102 atoms): 435 to 1,007 s each on 16 vCPUs (AMD EPYC, Intel Xeon).", "melt and quench of the insulator on the channel with PET-MAD, 10 runs (238 atoms): 1,167 to 1,710 s each on 16 vCPUs (AMD EPYC).", "r²SCAN relaxation of the stack in our DFT code, 10 runs (238 atoms): 309 to 554 s each on 16 vCPUs (AMD EPYC, Intel Xeon)."]}